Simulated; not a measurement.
{"formula": "Sc2SiS", "space_group": "R-3m", "property": "lattice thermal conductivity", "of": {"temperature_K": 600}, "method": {"name": "the phonons' Boltzmann equation with three-phonon, four-phonon and isotope scattering but none by electrons, and wave-like tunnelling between branches, on forces from r²SCAN", "program": "The DFT code, phono3py 4.13 and FourPhonon 1.3, with our own scripts for the force constants", "known_error": "In our test on six metals, against the lattice's part in published calculations that have the electrons' scattering, three came within 15% and three were about 2 to 4 times too high, and four carbides and nitrides that we checked for their high values were 4 to 9 times too high."}, "notes": ["The crystal is taken as perfectly ordered, and any mixing of its elements on one kind of site, as in a solid solution, would usually lower the conductivity, and greatly if their masses differ widely.", "The conductivity is a mean over directions, for the perfect lattice as it is at 0 K, whether or not that survives to this temperature.", "The force constants were fitted to the forces in 108 randomly displaced supercells, without the long-range forces of Born charges, which need a gap.", "In r²SCAN the crystal has no gap, or one of under 0.1 eV. Heat that electrons carry, which is most of a good metal's, is left out, and so is their scattering of phonons. In our test, InAs, InSb and black phosphorus, whose calculated gaps are under 0.1 eV, came within 13% of their measured conductivities. Cu, TiC and θ-TaN came within 15% of the lattice's part in published calculations that have that scattering, but W was 4 times as high. Al was about 2 to 3.5 times as high as published even without it. TiN, HfN, TaC and NbC, which were checked for their high values, were 4 to 9 times as high as published lattice parts.", "The strongest bonds set the cubic forces' share, which says little of a loosely held atom.", "The carriers' medians are weighted by the heat that each mode carries, and that of the free path needn't be the product of the other two. These medians follow whichever modes still carry the heat, so more scattering can raise them.", "Branches are counted from the lowest at each wavevector.", "The phonons' mesh has 3,969 wavevectors, and a listed mode's share of the heat is that of all its equivalent wavevectors together. The modes nearest Γ also stand for the longer waves that the mesh misses, so their shares, and those of the lowest frequencies, depend on the mesh. The four-phonon rates are sampled at random, so the lifetime and share of a mode that is scattered mostly that way can be far off.", "Tunnelling between branches is in the conductivity, and is left out of the shares of the heat and of the medians.", "The grains' walls are taken to scatter every phonon. The values by axis within one grain include tunnelling.", "The heat capacity and the diffusivity too are the vibrations' alone.", "The supercells' electrons are smeared by 0.2 eV, which weakens any anomaly that comes from the Fermi surface.", "Wavevectors q are in the reciprocal axes of the conventional cell."], "values": {"conductivity_W_per_m_K": 7.0, "conductivity_by_axis_W_per_m_K": {"a": 7.0, "b": 7.0, "c": 7.2}, "isotopically_pure_conductivity_W_per_m_K": 7.1, "conductivity_in_100_nm_grains_W_per_m_K": 6.1, "conductivity_by_axis_within_one_100_nm_grain_W_per_m_K": {"a": 6.2, "b": 6.2, "c": 5.9}, "frequency_below_which_heat_is_carried_in_100_nm_grains_cm-1": {"50%": 139, "90%": 220}, "percent_of_heat_by_the_lowest_three_branches_in_100_nm_grains": 61, "lattice_thermal_diffusivity_mm2_per_s": 3.4, "isochoric_heat_capacity_MJ_per_m3_K": 2.1, "heat_carriers": {"median_free_path_nm": 10, "median_speed_km_per_s": 3.2, "median_lifetime_ps": 3.0, "percent_of_heat_capacity_that_carries_half_the_heat": 6.7}, "frequency_below_which_heat_is_carried_cm-1": {"50%": 131, "90%": 218}, "percent_of_heat_by_frequency_cm-1": {"0 to 25": 1, "25 to 50": 9, "50 to 75": 12, "75 to 100": 12, "100 to 125": 12, "125 to 150": 12, "150 to 175": 11, "175 to 200": 13, "200 to 225": 10, "225 to 250": 3, "over 250": 4}, "percent_of_heat_by_branch": {"1": 25, "2": 19, "3": 20, "4": 11, "5": 13, "6": 8, "7 to 12": 5}, "modes_that_carry_the_most_heat": [{"branch": 3, "at": "q = (0, 0, 1/3)", "equivalent_wavevectors": 2, "frequency_cm-1": 40, "speed_km_per_s": 6.7, "lifetime_ps": 32, "percent_of_heat": 1.4}, {"branch": 1, "at": "q = (0, 1/21, 1/3)", "equivalent_wavevectors": 6, "frequency_cm-1": 26, "speed_km_per_s": 3.4, "lifetime_ps": 41, "percent_of_heat": 1.0}, {"branch": 3, "at": "q = (0, 1/21, 1/3)", "equivalent_wavevectors": 6, "frequency_cm-1": 53, "speed_km_per_s": 6.8, "lifetime_ps": 7.9, "percent_of_heat": 0.8}, {"branch": 2, "at": "q = (1/21, 0, 1/3)", "equivalent_wavevectors": 6, "frequency_cm-1": 28, "speed_km_per_s": 3.9, "lifetime_ps": 23, "percent_of_heat": 0.7}, {"branch": 3, "at": "q = (1/21, 0, 0)", "equivalent_wavevectors": 6, "frequency_cm-1": 31, "speed_km_per_s": 6.9, "lifetime_ps": 7.3, "percent_of_heat": 0.7}, {"branch": 2, "at": "q = (1/21, 0, 0)", "equivalent_wavevectors": 6, "frequency_cm-1": 22, "speed_km_per_s": 5.2, "lifetime_ps": 12, "percent_of_heat": 0.7}, {"branch": 1, "at": "q = (1/21, 1/21, 2/3)", "equivalent_wavevectors": 12, "frequency_cm-1": 49, "speed_km_per_s": 3.4, "lifetime_ps": 20, "percent_of_heat": 0.7}, {"branch": 3, "at": "q = (1/21, 1/21, 1/3)", "equivalent_wavevectors": 12, "frequency_cm-1": 74, "speed_km_per_s": 7.1, "lifetime_ps": 3.5, "percent_of_heat": 0.6}], "heat_capacity_weighted_anharmonic_linewidth_percent_of_frequency": 1.7, "cubic_forces_at_classical_thermal_displacements_percent_of_harmonic": 22, "four_phonon_percent_of_heat_carrying_phonons_scattering": 16, "tunnelling_percent_of_conductivity": 2}, "structure": {"cell": {"a": 3.747, "c": 18.954}, "sites": [["Sc", "6c", 0, 0, 0.2502], ["Si", "3a", 0, 0, 0], ["S", "3b", 0, 0, 0.5]], "relaxed_in": "r²SCAN", "starting_structure": "a guess, made by putting other elements into a known structure and scaling its cell"}, "ground_state": {"method": "r²SCAN", "program": "dft", "energy_above_hull_meV_per_atom": 81, "magnetic_order": "none"}, "notes_on_the_results": {"notes": ["The conductivity would be 25% higher without four-phonon scattering, and 6% lower in the relaxation-time approximation.", "Our own correction for the longest sound waves, which phono3py's mesh samples poorly, gives 3% of the conductivity.", "By the fitted force constants, the lowest optical mode at Γ is 187 cm⁻¹, moving the atoms mostly perpendicular to c, with 100% of its kinetic energy on Sc; and the lowest mode of the waves that double the cell, at q = (0, 0, 3/2), is 107 cm⁻¹, moving the atoms mostly perpendicular to c, with 75% of its kinetic energy on Sc and 25% on Si. A mode can be low because its atoms are heavy, so these shares needn't show which atom is held most loosely.", "A separate calculation of its harmonic spectrum, by frozen waves, found no imaginary mode at its own wavevectors.", "The remaining notes are on the crystal's structure and ground state.", "Another structure of this formula, one from Alexandria in space group Cmcm, lies 80 meV per atom below the crystal."]}, "run_times": {"this_property": ["Drawing of randomly displaced supercells: 1 s on 4 vCPUs (Intel Xeon).", "r²SCAN single point, 110 runs: from 7 s (16 atoms, 4×4×4 k-mesh) to 38 s (32 atoms, 90 k-points) on 16 vCPUs (AMD EPYC), summing to 26 min.", "r²SCAN single point, 2 runs (16 atoms, 49 k-points): 17 to 19 s each on 4 vCPUs (AMD EPYC).", "phono3py and FourPhonon, phonon Boltzmann transport with three-phonon scattering and randomly sampled four-phonon processes, after a fit of force constants to given forces (4 atoms, 3,969 three-phonon q-points): 3.4 min on 16 vCPUs (AMD EPYC).", "Together these used 7.7 vCPU-hours."]}}